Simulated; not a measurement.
{"formula": "CoP2O6", "space_group": "C2/c", "property": "a calculation that gave no result", "of": {"calculation": "magnetocrystalline anisotropy", "settings": {"functional": "r2SCAN", "self-consistent": false}}, "method": {"name": "magnetocrystalline anisotropy, for the crystal as relaxed in r²SCAN+U (U = 2.3 eV on Co)", "program": "dft"}, "notes": ["The remaining notes are on the crystal's structure and ground state.", "In our tests on oxides, the gap in r²SCAN with a U missed measured ones by 0.5 eV on average, and was about as often too wide as too narrow.", "r²SCAN+U can choose the wrong magnetic order, or give one to a crystal that really has none."], "caution": "The crystal's structure or ground state is in some doubt; see the notes after the results.", "structure": {"cell": {"a": 11.808, "b": 8.31, "c": 9.961, "beta": 118.6}, "sites": [["Co", "4c", 0.25, 0.25, 0], ["Co", "4e", 0, 0.5527, 0.25], ["P", "8f", 0.009, 0.2372, 0.4764], ["P", "8f", 0.1964, 0.0077, 0.6957], ["O", "8f", 0.0348, 0.3795, 0.408], ["O", "8f", 0.0477, 0.2574, 0.917], ["O", "8f", 0.0793, 0.113, 0.1558], ["O", "8f", 0.1406, 0.1387, 0.5622], ["O", "8f", 0.201, 0.4197, 0.8239], ["O", "8f", 0.2329, 0.0791, 0.846]], "relaxed_in": "r²SCAN+U (U = 2.3 eV on Co)", "starting_structure": "a measured one from the Crystallography Open Database"}, "ground_state": {"method": "r²SCAN+U", "program": "dft", "energy_above_hull_meV_per_atom": 0, "magnetic_order": "ferrimagnetic", "kind_of_order_is_decided_in_this_method": false}, "notes_on_the_results": {"notes": ["The anisotropy is not settled, since the spins' response to spin–orbit coupling comes out unstable. An unstable response may be the method's fault, or the calculated collinear order may be no minimum.", "The remaining notes are on the crystal's structure and ground state.", "The magnetic order is undecided, since the lowest states are too close to rank with confidence."]}, "run_times": {"this_calculation": ["r²SCAN single point with force-theorem magnetic anisotropy, stopped by an error, 3 runs (36 atoms, 30 k-points, spin-polarised): 2.6 to 6.1 min each on 16 vCPUs (AMD EPYC), summing to 13 min."]}}